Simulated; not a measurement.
{"formula": "Ti2Ag", "space_group": "I4/mmm", "property": "the formation energy and the cohesive energy", "method": {"name": "the RPA on formation and cohesion, starting from the crystal as relaxed in r²SCAN", "program": "VASP 6.6.1", "as_run": ["VASP calculated the energy by the RPA, with exact exchange, on r²SCAN's orbitals, for the structure that r²SCAN relaxed, and moved no atom."], "by_quantity": ["formation energy: RPA; from hcp Ti", "cohesive energy: RPA"], "in_general": "Exact exchange plus correlation in the random-phase approximation (RPA), on r²SCAN's orbitals, for the relaxed crystal, its elements and most free atoms, without vibrations. It takes metals and magnets. In our tests it missed 41 measured formation enthalpies by 0.05 eV per atom on average, and r²SCAN by 0.07. Twelve light insulators' cohesive energies were 0.1 to 0.4 eV per atom below the measurements in Goldzak et al. (2022). VASP gives the exchange and correlation energies. In a second check, our DFT code repeats them for the crystal and most elements, but no free atom. Our own scripts combine and extrapolate runs with several cutoffs, k-meshes, boxes and frozen cores.", "caveats": ["The error is judged from the changes with the k-mesh and from tests against a second program. The cohesive energy's error also has an allowance for the free atoms, which is largest, and partly a guess, for an open d shell. Both errors leave out the RPA's own error.", "The RPA's orbitals, r²SCAN's and not PBEsol's, were chosen here partly because they matched measured energies and volumes slightly better, in tests that may have included this crystal."]}, "notes": ["VASP calculated the energy by the RPA, with exact exchange, on r²SCAN's orbitals, for the structure that r²SCAN relaxed, and moved no atom.", "The error is judged from the changes with the k-mesh and from tests against a second program. The cohesive energy's error also has an allowance for the free atoms, which is largest, and partly a guess, for an open d shell. Both errors leave out the RPA's own error. Between two forms of one formula the elements cancel, which usually leaves an error of 0.01 to 0.025 eV per atom. The calculations went as far as 216 k-points for Ti₂Ag, with reduced cutoffs on the finest mesh."], "values": {"formation_energy_by_the_RPA_in_eV_per_atom": "-0.06 (from hcp Ti)", "cohesive_energy_by_the_RPA_in_eV_per_atom": 4.04}, "structure": {"cell": {"a": 2.936, "c": 11.887}, "sites": [["Ti", "4e", 0, 0, 0.3284], ["Ag", "2a", 0, 0, 0]], "relaxed_in": "r²SCAN", "starting_structure": "a calculated one from the Materials Project"}, "notes_on_the_results": {"notes": ["Formation energy by the RPA: −0.06 ± 0.03 eV per atom, from hcp Ti (space group P6_3/mmc) and fcc Ag (space group Fm-3m), whose energies were found beforehand. Solid Ti and Ag are as r²SCAN+rVV10 relaxed them.", "r²SCAN itself gives a formation energy of −0.044 eV per atom, from ω-Ti (space group P6/mmm, lower in r²SCAN than its usual form). From the RPA's forms of the elements it would give about −0.05.", "Cohesive energy by the RPA: 4.04 ± 0.41 eV per atom, from free atoms, without zero-point motion. For comparison, it gives 4.6 ± 0.6 for hcp Ti and 2.74 for fcc Ag, in eV per atom.", "r²SCAN itself gives a cohesive energy of 4.12 eV per atom. On the same structure as the RPA, exact exchange alone gives −1.6 eV per atom, so that without correlation the crystal wouldn't be bound."], "on_the_method": {"uncertainty_of_the_calculation": {"formation energy": "0.03 eV per atom", "cohesive energy": "0.41 eV per atom"}}}, "run_times": {"this_calculation": ["Choice of k-meshes: 1 s on 4 vCPUs (Intel Xeon).", "VASP, r²SCAN ground state (3 atoms, 24×24×24 k-mesh): 4.2 min on 16 vCPUs (Intel Xeon).", "VASP, RPA@r²SCAN total energy with its ground state (3 atoms, 3×3×3 k-mesh, 460 eV cutoff, all bands, 307 eV response cutoff): 5.4 min on 16 vCPUs (AMD EPYC).", "VASP, RPA@r²SCAN total energy at reduced cutoffs with its ground state, 2 runs (3 atoms, 380 eV cutoff, bands to 211 eV, 144 eV response cutoff): 64 s (3×3×3 k-mesh) and 3.2 min (4×4×4 k-mesh) on 16 vCPUs (AMD EPYC).", "VASP, RPA@r²SCAN total energy at reduced cutoffs with its ground state (3 atoms, 6×6×6 k-mesh, 380 eV cutoff, bands to 211 eV, 144 eV response cutoff): 8.3 min on 32 vCPUs (AMD EPYC).", "Together these used 8.1 vCPU-hours."]}}